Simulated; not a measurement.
{"formula": "Mn2Sc2O7", "space_group": "Fd-3m", "property": "magnetic ordering temperature, exchange couplings and magnons", "method": {"name": "r²SCAN+U (U = 1.7 eV on Mn) fit to collinear orders' energies, with a classical Monte Carlo", "program": "The DFT code and UppASD 6.0.2", "known_error": "On oxides and fluorides with a U it was mostly too low, and came within a quarter of the measured ordering temperature for 7 of 9 in our first test but only 1 of 11 in a second, where it gave 0.1 to 2 times the measured one, and it was far too high for a ferromagnetic iodide."}, "notes": ["The couplings are from the energies of collinear orders, with the relaxed crystal held. 10 runs were made, in cells of up to 44 atoms. The k-meshes have 25 to 64 points.", "The magnons are from linear spin-wave theory without anisotropy.", "The Curie–Weiss temperature is much rougher than an ordering temperature, and can have the wrong sign where couplings compete.", "A coupling's neighbours are the number of such pairs that an atom of its first site has, on average.", "With the same couplings, quantum spins S would have mean-field and Curie–Weiss temperatures (S + 1)/S times as large as these classical ones.", "With a U the couplings and magnons may still be too strong. Classical spins order too low, which can hide that in the temperature.", "The remaining notes are on the crystal's structure and ground state.", "In our tests on oxides, the gap in r²SCAN with a U missed measured ones by 0.5 eV on average, and was about as often too wide as too narrow.", "r²SCAN+U can choose the wrong magnetic order, or give one to a crystal that really has none."], "values": {"curie_temperature_K": 51, "mean_field_temperature_K": 88, "curie_weiss_temperature_K": 88, "model_keeps_the_order": true, "magnon_bandwidth_meV": 22, "spin_wave_stiffness_meV_Å2": 20, "exchange_stiffness_pJ_per_m": 0.44, "mean_spins_with_what_they_induce_μB": {"Mn": 3.0}, "chief_couplings": [{"pair": "Mn–Mn", "distance_Å": 3.39, "neighbours": 6, "J_meV": 4.23}, {"pair": "Mn–Mn", "distance_Å": 5.87, "neighbours": 12, "J_meV": -0.09}, {"pair": "Mn–Mn", "distance_Å": 6.78, "neighbours": 6, "J_meV": -0.26}]}, "structure": {"origin_choice": 2, "cell": {"a": 9.59}, "sites": [["Mn", "16c", 0, 0, 0], ["Sc", "16d", 0.5, 0.5, 0.5], ["O", "8b", 0.375, 0.375, 0.375], ["O", "48f", 0.3351, 0.125, 0.125]], "relaxed_in": "r²SCAN+U (U = 1.7 eV on Mn)", "starting_structure": "a calculated one from the Materials Project"}, "measured": ["The measured Weiss temperature is 77 K (quoted by Gardner et al., arXiv:0906.3661, 2009).", "A measured Weiss temperature is the intercept of a fit, and depends on the range that is fitted and on the crystal field as well as on the exchange."], "ground_state": {"method": "r²SCAN+U", "program": "dft", "energy_above_hull_meV_per_atom": 0, "magnetic_order": "ferromagnetic"}, "notes_on_the_results": {"notes": ["They are fitted to E = −Σ J e·e over pairs of unit vectors, so a positive J favours parallel spins. There are 4 couplings, out to 6.8 Å, which take in those of longer bonds. Of the couplings, 1 is too small to tell from none, and taken as none. The fit misses the energies by 0.14 meV per spin, where those energies span 16 meV per spin.", "All of one atom's couplings add up to: Mn +22.7 meV.", "In the model this order is stable against every small turn, so no spiral, canting or other order lies lower."]}, "run_times": {"this_property": ["r²SCAN+U single point, 3 runs (22 atoms, 4×4×4 k-mesh, spin-polarised): 17 to 40 s each on 4 vCPUs (AMD EPYC), summing to 80 s.", "r²SCAN+U single point, 7 runs (44 atoms, spin-polarised): from 16 s (25 k-points) to 35 s (36 k-points) on 16 vCPUs, summing to 3.0 min.", "UppASD, classical Heisenberg Monte Carlo temperature scan with the model's ground state and spin waves (4 spins and 48 couplings per cell, supercells of some thousands of spins): 23 s on 16 vCPUs (AMD EPYC).", "Together these used 59 vCPU-minutes."]}}